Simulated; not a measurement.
{"formula": "Fe3Ge", "space_group": "Pm-3m", "property": "dilute substitutional solute", "of": {"solute": "B", "on_the_site_of": "Ge"}, "method": {"name": "r²SCAN supercell, relaxed in a fixed cell and corrected for its strain", "program": "dft", "known_error": "In pure non-magnetic metals, plain r²SCAN missed 22 measured heats of solution by 0.13 eV on average and up to 0.5, 32 changes of volume by 0.6 Å³ and up to 3.8, with transition metals' the worst, and 18 bindings with a vacancy by 0.07 eV and up to 0.2, and all three heats at saturation were 0.3 to 0.7 eV too high; no compound was checked; no magnet was checked in this functional."}, "notes": ["One atom of B took the place of one of Ge in a ferromagnetic supercell of 64 atoms that repeats every 10.4 Å, and the atoms were relaxed in the fixed cell.", "The remaining notes are on the crystal's structure and ground state.", "r²SCAN can give a metal moments that are too large, or that the real one lacks, and can choose the wrong order."], "structure": {"cell": {"a": 3.663}, "sites": [["Fe", "3c", 0, 0.5, 0.5], ["Ge", "1a", 0, 0, 0]], "relaxed_in": "r²SCAN", "starting_structure": "a calculated one from the Materials Project"}, "values": {"replaces": "Ge", "heat_of_solution_from_its_element_eV": 1.16, "chemical_potential_of_the_replaced_atom_for_that_heat_from_its_element_eV": -0.2, "heat_of_solution_at_saturation_eV": 1.82, "change_of_volume_Å3_per_solute_atom": -9.1, "solute_moment_μB": -0.3}, "ground_state": {"method": "r²SCAN", "program": "dft", "energy_above_hull_meV_per_atom": 0, "magnetic_order": "ferromagnetic"}, "notes_on_the_results": {"notes": ["Its heat of solution on Ge is 1.16 eV, counted from α-rhombohedral B (space group R-3m). That is for the growth of the host that favours the solute most, with a chemical potential, counted from the element at 0 K, of −0.20 eV for Ge, in equilibrium with solid Fe₉Ge (structure by analogy). At saturation the heat on Ge is 1.82 eV, with chemical potentials, counted from the elements at 0 K, of −0.66 eV for B and −0.20 eV for Ge, in equilibrium with solid Fe₂B from the Materials Project and solid Fe₉Ge (structure by analogy). That heat depends on how stable solid Fe₉Ge really is, for which only a predicted structure was used. The higher the heat at saturation, the less dissolves there. The other elements' sites weren't calculated, and may be cheaper.", "Relaxing moves the nearest atoms: 12 Fe by 0.07 Å inwards. The B stays on the site, and as nearest neighbours has 12 Fe at 2.52 Å. By the cell's stress and the host's bulk modulus, each atom of B would shrink the crystal by 9.1 Å³, or 74% of a mean atom's volume. For the fixed cell's strain, 0.04 eV has been taken off its energy there. For a large misfit, larger cells changed the heats by up to 0.2 eV in our three tests, and may change them by more. The B has a moment of 0.30 μB, against the host's. It changes the crystal's net moment by −0.14 μB.", "No site between the atoms was calculated, and B usually prefers one in a metal. The cell was relaxed again after the B had been pushed 0.3 Å off its place, so that no symmetry could hold it. That gained no more than 0.02 eV. A lower form may still have been missed. Zero-point motion and the entropy of vibrations are left out."]}, "run_times": {"this_property": ["Choice of a supercell: 2 s on 16 vCPUs (AMD EPYC).", "r²SCAN single point, 3 runs (4 atoms, 3,456 k-points, spin-polarised): 7 to 13 s each on 4 vCPUs (AMD EPYC), summing to 32 s.", "r²SCAN single point (64 atoms, 6×6×6 k-mesh, spin-polarised): 87 s on 16 vCPUs (Intel Xeon).", "r²SCAN relaxation in a fixed cell, 3 runs (64 atoms, 3×3×3 k-mesh, spin-polarised): from 42 s (4 steps) to 5.3 min (5 steps) on 16 vCPUs (AMD EPYC), summing to 6.9 min.", "Together these used 2.3 vCPU-hours.", "Its runs, timed or not, include those on the perfect crystal, but not any shared ones behind its elements' energies and its competing phases."]}}